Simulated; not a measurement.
{"formula": "CoSe2", "space_group": "Pa-3", "property": "sound speeds, the Debye temperature, and rough estimates of the thermal conductivity", "method": {"name": "Christoffel's equation for sound, starting from the crystal as relaxed in optB88-vdW", "program": "VASP 6.6.1", "run_in": "optB88-vdW", "by_quantity": ["Debye temperature, longitudinal speed of sound, transverse speed of sound: optB88-vdW, from the elastic constants"], "in_general": "The elastic constants, from strained cells in the ground state's own method, give the speeds and the Debye temperature. Cahill's model gives the conductivity of a glass, and Slack's formula a rough one for the crystal, with no scattering calculated and the anharmonicity guessed from Poisson's ratio. In our test on 51 measured crystals, with r²SCAN's elastic constants, Slack's was typically off by a factor of 2.6, either way. The ground state's own program gives the stresses. Our own scripts fit the elastic constants to them, and apply the published formulas."}, "structure": {"cell": {"a": 5.858}, "sites": [["Co", "4a", 0, 0, 0], ["Se", "8c", 0.3723, 0.3723, 0.3723]], "relaxed_in": "optB88-vdW", "starting_structure": "a measured one from the Crystallography Open Database"}, "values": {"longitudinal_sound_speed_of_a_polycrystal_in_km/s": 5.24, "shear_sound_speed_of_a_polycrystal_in_km/s": 3.04, "Debye_mean_of_the_sound_speeds_in_km/s": 3.36, "highest_sound_speed_in_any_direction_in_km/s": 5.56, "lowest_sound_speed_in_any_direction_in_km/s": 2.79, "acoustic_impedance_of_a_polycrystal_in_MRayl": 37.5, "Debye_temperature_from_the_elastic_constants_in_K": 390, "least_lattice_thermal_conductivity_at_300_K_by_Cahill's_model_in_W/(m_K)": 0.87, "lattice_thermal_conductivity_at_300_K_by_Slack's_formula_in_W/(m_K)": null}, "notes_on_the_results": {"notes": ["Sound, from the elastic constants by VASP's optB88-vdW: in a polycrystal 5.24 km/s lengthwise and 3.04 in shear, from a bulk modulus of 109 GPa, a shear modulus of 66.0 GPa and a density of 7.16 g/cm³. Its acoustic impedance is 37.5 MRayl.", "The three waves' speeds in km/s are 5.56, 2.79 and 2.79 along a. Over all directions they range from 2.79 to 5.56.", "Debye temperature: 390 K, from a mean speed of 3.36 km/s, which is over the single crystal's directions and weights the slowest waves most.", "Cahill's model gives 0.87 W/(m K) at 300 K for the conductivity that its lattice would have as a glass, which is roughly the least that it could have.", "In optB88-vdW it is a metal, whose electrons carry and scatter heat, so Slack's estimate is left out."]}, "run_times": {"this_calculation": ["The learned potential PET-OMat, finite-difference Hessian to precondition DFT's relaxation, 2 runs (12 atoms): 12 s each on 4 vCPUs (AMD EPYC).", "VASP, optB88-vdW relaxation in a fixed cell for the elastic constants, 2 runs (12 atoms, 10×10×10 k-mesh, 3 steps): 31 to 32 min each on 16 vCPUs (AMD EPYC).", "Together these used 17 vCPU-hours."]}}